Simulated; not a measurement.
{"formula": "PbCO3", "space_group": "Pnma", "property": "point defect", "of": {"defect": "Bi on Pb's site"}, "method": {"name": "HSE06 supercell at one k-point, with the atoms held where r²SCAN left them after a search in PBEsol, and corrected for its size", "program": "VASP 6.6.1, with our DFT code for the band gap and the permittivities, and pydefect 0.10.1 for the correction"}, "notes": ["Charges from +1 to −1 were calculated, in a supercell of 80 atoms whose images lie 10.5 Å apart. There, at one mean-value k-point, away from Γ, VASP relaxed twelve defect structures with PBEsol, and then, with r²SCAN, the best at each charge that the defect held. A relaxation stops, often at its first step in the second functional, once it is predicted to gain under 4 meV more in the first or 8 meV in the second, and that gain is counted. One that runs out of steps may have up to 50 meV left. The size correction (after Kumagai and Oba) uses a static permittivity of 20 to 34 by axis.", "Spin–orbit coupling is left out, and could move a level in the 6p shell of Bi by half an eV or more, though hardly one in its 6s shell.", "No charge more positive than +1 was calculated, so this Bi was never pentavalent, and a level may be missing low in the gap. Only the nearest neighbours are listed, so longer bonds may be left out.", "In such a compound of Pb, HSE06's gap may be too wide as well as too narrow, and the levels' depths err with it.", "The remaining notes are on the crystal's structure and ground state.", "The gap in r²SCAN is typically 20 to 30% too narrow, by our tests.", "With spin–orbit coupling a gap in r²SCAN is usually too narrow, so it needn't be nearer the real one than the gap without."], "structure": {"cell": {"a": 6.094, "b": 5.189, "c": 8.529}, "sites": [["Pb", "4c", 0.2459, 0.25, 0.0831], ["C", "4c", 0.0886, 0.25, 0.7397], ["O", "4c", 0.097, 0.25, 0.5888], ["O", "8d", 0.0906, 0.0351, 0.8155]], "relaxed_in": "r²SCAN", "starting_structure": "a calculated one from the Materials Project"}, "values": {"host_band_gap_eV": 4.63, "stable_charges": [1, -1], "further_charges_may_be_stable": true, "transition_levels": [{"charges": "+1/-1", "above_valence_band_eV": 3.74, "below_conduction_band_eV": 0.89}]}, "ground_state": {"method": "r²SCAN", "program": "our DFT code", "energy_above_hull_meV_per_atom": 0, "magnetic_order": "none"}, "notes_on_the_results": {"notes": ["VASP then ran HSE06 on four of the defect's structures and on the perfect cell, with the atoms held. Those are the states that were stable in r²SCAN or might become so, and the hybrid hasn't tested any other charge. The valence-band top is the perfect cell's highest level, moved by r²SCAN's step from its k-point to the true top, and the gap of 4.6 eV is HSE06's by our DFT code. These values leave out spin–orbit coupling, which narrows the ground state's gap by 0.27 eV.", "As the Fermi level rises through the gap, the defect's charge goes from +1 to −1. (+1/−1) lies 3.74 eV above the valence-band top and 0.89 eV below the conduction-band bottom. It takes more than one electron at once (negative U), and there the charge 0 lies 0.19 eV higher.", "Counting from the valence-band top, the study from r²SCAN's energies, in the same gap, has (+1/0) at 3.43 eV; (0/−1) unsettled at 3.96 eV. That study's energy at a charge of 0 isn't plain r²SCAN's, whose self-interaction tends to spread a carrier. The trapped electron's energy is taken from its orbital, as calculated in the same structure without that carrier.", "At a charge of +1, it has 9 O at 2.40 to 2.62 Å and 3 C at 2.88 to 3.00 Å, where Pb had 9 O at 2.59 to 2.77 Å and 3 C at 3.09 Å. At a charge of −1, it has 5 O at 2.38 to 2.53 Å and 2 C at 2.90 Å, where Pb had 9 O at 2.59 to 2.77 Å and 3 C at 3.09 Å (of which 1 C is now 3.89 Å away and 4 O are now 3.44 to 3.65 Å away), and lies 0.9 Å off the site.", "With self-interaction taken out, the study in r²SCAN traps an electron 1.20 eV from the conduction-band bottom, at a charge of 0. Methods can differ by half an eV or more on such a carrier, even on one structure.", "The remaining notes are on the crystal's structure and ground state.", "The crystal's relaxation began in space group P2_1/c with 20 atoms in the primitive cell, and ended within 0.03 Å of the higher symmetry of space group Pnma."], "on_the_method": {"known_error": "Twenty donors' levels were 0.13 eV from measured ones on average, but the eight deeper than 0.1 eV were 0.3 off and the worst 1.2."}}, "run_times": {"this_property": ["Our DFT code, r²SCAN single point, 2 runs (20 atoms): 13 s (36 k-points) and 24 s (144 k-points) on 4 vCPUs (AMD EPYC).", "Our DFT code, HSE06 single point with band energies (20 atoms, 24 k-points, bands at 1 k-point): 44 s on 16 vCPUs (AMD EPYC).", "Our DFT code, r²SCAN single point with band energies (20 atoms, 90 k-points, bands at 4 k-points): 19 s on 4 vCPUs (AMD EPYC).", "Our DFT code, r²SCAN DFPT Γ-point phonons, permittivity and Born charges with their ground state (20 atoms, 36 k-points, further k-points of its own for the field's response): 36 s on 16 vCPUs (AMD EPYC).", "pydefect, finite-size charge corrections, 19 runs: 2 to 4 s each on 4 vCPUs, summing to 45 s.", "Its runs, timed or not, include those on the perfect crystal, and the semilocal search for the defect's structures."]}}